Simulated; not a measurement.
{"formula": "CoPS3", "space_group": "C2/m", "property": "sound speeds, the Debye temperature, and rough estimates of the thermal conductivity", "method": {"name": "Christoffel's equation for sound, starting from the crystal as relaxed in AM05", "program": "VASP 6.6.1", "in_general": "The elastic constants, from strained cells in the ground state's own method, give the speeds and the Debye temperature. Cahill's model gives the conductivity of a glass, and Slack's formula a rough one for the crystal, with no scattering calculated and the anharmonicity guessed from Poisson's ratio. In our test on 51 measured crystals, with r²SCAN's elastic constants, Slack's was typically off by a factor of 2.6, either way. The ground state's own program gives the stresses. Our own scripts fit the elastic constants to them, and apply the published formulas."}, "caution": "Some of these results are doubtful; see the notes after them.", "values": {"longitudinal_sound_speed_of_a_polycrystal_in_km/s": null, "shear_sound_speed_of_a_polycrystal_in_km/s": null, "Debye_mean_of_the_sound_speeds_in_km/s": null, "highest_sound_speed_in_any_direction_in_km/s": null, "lowest_sound_speed_in_any_direction_in_km/s": null, "acoustic_impedance_of_a_polycrystal_in_MRayl": null, "Debye_temperature_from_the_elastic_constants_in_K": null, "least_lattice_thermal_conductivity_at_300_K_by_Cahill's_model_in_W/(m_K)": null, "lattice_thermal_conductivity_at_300_K_by_Slack's_formula_in_W/(m_K)": null}, "structure": {"cell": {"a": 5.724, "b": 9.923, "c": 9.942, "beta": 107.52}, "sites": [["Co", "4g", 0, 0.1666, 0], ["P", "4i", 0.4387, 0, 0.883], ["S", "4i", 0.2076, 0, 0.1419], ["S", "8j", 0.2426, 0.1834, 0.8583]], "relaxed_in": "AM05", "starting_structure": "a calculated one from the Materials Project"}, "notes_on_the_results": {"notes": ["Sound, from the elastic constants by VASP's AM05: not settled, since a strained cell's calculation failed."], "on_the_method": {"caveats": ["Its layers, chains or molecules are all but unbound in this functional, so its volume probably depends on where the relaxation stopped."]}}, "run_times": {"this_calculation": ["VASP, AM05 single point, with its SCF unconverged (20 atoms, 48 k-points, spin-polarised, light settings): 88 min on 32 vCPUs (AMD EPYC).", "The learned potential PET-OMat, finite-difference Hessian to precondition DFT's relaxation, 5 runs (10 atoms): 13 to 15 s each on 4 vCPUs (AMD EPYC), summing to 68 s.", "VASP, AM05 relaxation in a fixed cell for the elastic constants, 4 runs (10 atoms, 600 k-points): from 68 min to 1.7 h (both of those: 4 steps) on 16 vCPUs, summing to 5.9 h.", "VASP, AM05 relaxation in a fixed cell for the elastic constants, unfinished (10 atoms, 600 k-points): 6.3 h on 16 vCPUs (AMD EPYC).", "Together these used 242 vCPU-hours."]}}